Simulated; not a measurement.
{"formula": "SrPt2Au4", "space_group": "I4/mmm", "property": "optical response and colour of a metal", "method": {"name": "r²SCAN", "program": "dft", "known_error": "In our tests on 21 metals, its reflectance near 633 nm missed the measured one by 4 percentage points in the median, but by 19 to 28 in copper, TiN and AuAl₂, and in an earlier test by 38 in VN."}, "notes": ["The spectrum is that of independent particles, without local fields or spin–orbit coupling. The free electrons' damping isn't calculated, but taken as 0.1 eV. The transitions between bands are smeared by 0.1 eV, and their lifetimes, which would smooth peaks and dips, are left out.", "A reflectance is a flat surface's at normal incidence, and the colour is that of its mirror reflection in daylight. They and ε are means over polarisations. The film is free-standing and has that mean ε, and the sunlight is AM1.5G. The sphere is far smaller than the wavelength, and a value for a range is a mean over photon energy.", "r²SCAN puts the filled d bands of Au too high, so any transitions from them begin too low, in a true metal by some tenths of an eV.", "The lowest plasmon is taken as the first energy at which ε₁ rises through zero with an ε₂ under 2, or under 5 if that zero is sharp."], "structure": {"cell": {"a": 6.989, "c": 5.476}, "sites": [["Sr", "2a", 0, 0, 0], ["Pt", "4d", 0, 0.5, 0.25], ["Au", "8h", 0.3014, 0.3014, 0]], "relaxed_in": "r²SCAN", "starting_structure": "a calculated one from the Alexandria database"}, "values": {"unscreened_plasma_energy_of_free_electrons_eV": 4.26, "least_unscreened_plasma_energy_over_polarisations_eV": 3.14, "polarisation_of_plasmon_and_onset": "across c", "lowest_plasmon_eV": null, "interband_onset_eV": null, "reflectance_percent": {"450 nm": 48, "550 nm": 52, "633 nm": 59, "650 nm": 59}, "permittivity_at_633_nm": {"ε1": -4.1, "ε2": 18}, "interband_ε2": {"0.5 eV": 28, "0.75 eV": 41, "1 eV": 39, "1.25 eV": 34, "1.5 eV": 22, "2 eV": 17, "3 eV": 12, "5 eV": 6.0}, "plasmonic_quality_−ε1/ε2_at_633_nm": 0.23, "colour_CIELAB": {"L*": 77, "a*": 5, "b*": 5, "C*": 7}, "sunlight_absorbed_by_an_opaque_piece_percent": 41, "daylight_through_a_10_nm_film_percent": 30, "width_of_hyperbolic_range_eV": 0.0, "absorption_of_a_small_sphere_in_water_um2_per_um3": {"400 to 700 nm": 19, "700 to 1350 nm": 5.0}, "mean_interband_ε2_from_800_to_2500_nm": 35}, "ground_state": {"method": "r²SCAN", "program": "dft", "energy_above_hull_meV_per_atom": 57, "magnetic_order": "none"}, "notes_on_the_results": {"notes": ["The free electrons' plasma energy is 4.26 eV (4.7 across c and 3.1 along c). The plasmon is given for light polarised across c, where the crystal conducts best. That polarisation's ε₁ first rises through zero at 2.39 eV, but with an ε₂ of 11 that is too damped to count as a plasmon. That polarisation has no plasmon up to 24 eV.", "Up to 8 eV, the mean ε₂ of the transitions between bands has a local peak of 40 at 0.8 eV. For light polarised across c, the ε₂ of the transitions between bands is already over 1 at 0.3 eV, the lowest energy that is looked at, so no onset is given.", "The absorption of a small sphere of it in water has no strong, clear peak between 0.5 and 5 eV, but rises to 71 μm² per μm³ by 5 eV. The sphere's plasmon needs ε₁ near −3.5 and a small ε₂.", "From 0.44 eV to 1.38 eV, ε₁ is negative for one polarisation and positive for another, and that is the widest of several such stretches. But to count as hyperbolic it has to be larger in size than ε₂ in both, and no such range is 0.05 eV wide. Within that stretch it comes nearest at 0.56 eV, where ε is −35 + 46i across c and 25 + 34i along c."]}, "run_times": {"this_property": ["r²SCAN single point with independent-particle optics (7 atoms, 8×8×8 k-mesh, 117 bands, k·p interpolation between the k-points): 76 s on 4 vCPUs (AMD EPYC)."]}}